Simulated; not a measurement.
{"formula": "Cu2Au6Al", "space_group": "C2/m", "property": "orbital make-up of the electronic states", "method": {"name": "r²SCAN, with Löwdin's projections of the states", "program": "our DFT code", "known_error": "In our tests on 61 crystals, our DFT code and VASP agreed within 0.05 eV on a centre and 1 point on a share nine times in ten, but another choice of orbitals often changes a share by 10 to 60% of itself, and typically moves a centre by 0.1 eV, or by 0.3 for an early metal's d and 0.7 for a metal's p."}, "notes": ["Our DFT code projects the states on free atoms' orbitals, made orthogonal by Löwdin's method, and our own script averages over energy, so counts and shares are approximate.", "A shell's centre is the mean energy of the middle 80% of its filled states, over all its element's atoms, and its marks are the means around their 10% and 90% points. Its count includes its share of the bonds, so a formally empty shell has one too.", "Energies are from the Fermi level, and states are counted down to −12 eV, or −17 for Al 3p. A shell may have gaps between its marks, so its centre is a mean and needn't be a level. Weight in a distant band can pull a mark far out, and the centre too.", "Densities of states are of both spins, and are converged to about 5%, except beside narrow peaks and in dips. Those at the Fermi level are averaged over about 0.1 eV, so beside a steep edge they take in its tail.", "These states are calculated without spin–orbit coupling, which would split Au 5d."], "caution": "Some of these results are doubtful; see the notes after them.", "values": {"filled_shells": {"Cu 3d": {"electrons_per_atom": 9.8, "centre_eV": -2.56, "lower_mark_eV": -4.3, "upper_mark_eV": -1.9}, "Au 5d": {"electrons_per_atom": 9.7, "centre_eV": -4.9, "lower_mark_eV": -6.8, "upper_mark_eV": -2.7}, "Al 3p": {"electrons_per_atom": 2.6, "centre_eV": -4.6, "lower_mark_eV": -7.9, "upper_mark_eV": -0.7}}, "states_at_the_fermi_level_per_eV_per_atom": 0.27, "mean_states_per_eV_per_atom_in_ranges_from_the_fermi_level": {"−1.5 to 0 eV": 0.31, "−0.3 to 0 eV": 0.26, "0 to 0.3 eV": 0.27, "0 to 1.5 eV": 0.26}, "shares_at_the_fermi_level_percent": {"Au 5d": 21, "Al 3p": 17, "Cu 3d": 9, "the rest": 53}, "states_at_the_fermi_level_per_eV_per_atom_of_its_element": {"Cu 3d": 0.11, "Au 5d": 0.083, "Al 3p": 0.42}}, "structure": {"cell": {"a": 8.63, "b": 4.1, "c": 8.35, "beta": 104.15}, "sites": [["Cu", "4i", 0.3236, 0, 0.7681], ["Au", "4i", 0.0027, 0, 0.3123], ["Au", "4i", 0.3347, 0, 0.4422], ["Au", "4i", 0.3432, 0, 0.0937], ["Al", "2a", 0, 0, 0]], "relaxed_in": "r²SCAN", "starting_structure": "a calculated one from the Alexandria database"}, "ground_state": {"method": "r²SCAN", "program": "our DFT code", "energy_above_hull_meV_per_atom": 23, "magnetic_order": "none"}, "notes_on_the_results": {"notes": ["Within 1.5 eV of the Fermi level the density of states, per eV and atom and averaged over about 0.1 eV, is highest (0.41) at the lower end of that range. Within 1.5 eV of the Fermi level it is lowest (0.23) at the upper end of that range.", "The rest of the states lies in shells that aren't named, such as most elements' outer s, or in no orbital, as between the atoms. At the Fermi level it is so large that the named shells are a poor description. Most metals' empty p shells aren't projected on, so their neighbours' counts and shares take in part of that weight.", "The remaining notes are on the crystal's structure and ground state.", "The crystal lies 23 meV per atom above another structure of this formula, one built by analogy with a form of Pd₆Cu₂Al, in space group Fmmm."]}, "run_times": {"this_property": ["Our DFT code, r²SCAN single point with density of states (9 atoms, 500 k-points, 2,592-point k-mesh for the density of states): 60 s on 16 vCPUs (Intel Xeon)."]}}